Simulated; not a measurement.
{"formula": "CeU3O8", "space_group": "Cmmm", "property": "magnetic ordering temperature, exchange couplings and magnons", "method": {"name": "r²SCAN linear response, with a classical Monte Carlo", "program": "The DFT code and UppASD 6.0.2", "known_error": "Our tests had too few crystals with such spins to give its error, but a weak ferromagnet's temperature can be over ten times too high."}, "notes": ["These values belong to the calculated collinear order, which may well not be the real one, and another order would have others.", "Because of the f moments of Ce and U, none of the figures below is given as a value.", "The spins are turned slightly, with all the electrons free to relax, and the energy is mapped on E = −Σ J e·e over pairs of unit vectors, so a positive J favours parallel spins.", "The response is on a k-mesh of 624 points, with 132 empty bands and a smearing of 0.1 eV.", "The response leaves out the U with which the crystal was relaxed.", "The Curie–Weiss temperature is much rougher than an ordering temperature, and can have the wrong sign where couplings compete.", "An element's sites are numbered as they come in the structure.", "The remaining notes are on the crystal's structure and ground state.", "The ground state's moments on uranium are the spins alone, without the orbital moments that spin–orbit coupling brings. The real moments on uranium, and their order, may be quite different, or they may vanish.", "r²SCAN+U can choose the wrong magnetic order, or give one to a crystal that really has none."], "caution": "Some of these results are doubtful; see the notes after them.", "structure": {"cell": {"a": 7.729, "b": 10.938, "c": 3.886}, "sites": [["Ce", "2a", 0, 0, 0], ["U", "2b", 0.5, 0, 0], ["U", "4f", 0.25, 0.25, 0.5], ["O", "4j", 0, 0.1354, 0.5], ["O", "4j", 0, 0.3825, 0.5], ["O", "8p", 0.2355, 0.3744, 0]], "relaxed_in": "r²SCAN+U (U = 1 eV on Ce and 1 eV on uranium)", "starting_structure": "a calculated one, made by putting other elements into a structure from the Materials Project or the Crystallography Open Database and relaxing it with the learned potential PET-OMat"}, "values": {"curie_temperature_K": null}, "ground_state": {"method": "r²SCAN+U", "program": "dft", "energy_above_hull_meV_per_atom": 0, "magnetic_order": "ferromagnetic", "kind_of_order_is_decided_in_this_method": false}, "notes_on_the_results": {"notes": ["An oxide or a halide without a gap is often a false metal, whose couplings can be far from the real crystal's.", "In this calculation it is a metal. Its spins are Ce 0.79, U1 1.41 and U2 1.90 μB, with what they induce around them. Spin–orbit coupling is left out, and the functional describes the f moments of Ce and U badly, so what follows may be far from the truth.", "The chief couplings in meV, each with the first atom's number of such neighbours: Ce–U1 +8.1 (2 at 3.86 Å); U2–U2 +3.8 (2 at 3.86 Å), +3.4 (1 at 3.89 Å), +1.5 (1 at 3.89 Å); Ce–U2 +2.1 (2 at 3.87 Å), +1.5 (2 at 3.87 Å), +0.9 (4 at 3.87 Å); U1–U2 +12.7 (2 at 3.87 Å), +5.1 (6 at 3.87 Å); Ce–Ce +0.6 (2 at 3.89 Å); U1–U1 +6.5 (2 at 3.89 Å).", "All of one atom's couplings add up to: Ce +28.0, U1 +85.9, U2 +45.2 meV. The model fades them out between 7 and 14 Å, and each sum is of the faded ones, though the chief couplings are given whole. Pairs that the crystal's symmetry relates have different couplings in this order, which no Heisenberg model on a rigid lattice would give. One cause may be that the order strains the cell, so that the pairs' lengths differ from those listed by up to 0.02 Å. The couplings are therefore averaged for all but the magnons, and then add up to: Ce +28.0, U1 +85.9, U2 +45.2 meV.", "In the model this order is stable against every small turn, so no spiral, canting or other order lies lower.", "In a classical Monte Carlo (UppASD) it orders at 164 K, against 222 K in mean field. Pairs with the small moments of Ce carry 28% of the couplings. Such moments change their size as they turn, which the model leaves out, so the temperatures are rough. The Curie–Weiss temperature is +190 K.", "Magnons, by UppASD's linear spin-wave theory without anisotropy: their band is 154 meV wide, and the stiffness D of ħω = Dq² is 163 meV Å², the geometric mean of three principal values that run from 120 to 220. That is an exchange stiffness A of 2.4 pJ/m. The higher magnons would be broadened by the electrons' spin flips.", "The remaining notes are on the crystal's structure and ground state.", "The magnetic order is undecided, since the lowest states are too close to rank with confidence.", "The gap depends on the order: in r²SCAN+U and on the same k-points, another state, with opposed spins and no net moment, has a gap of 0.32 eV.", "An order of the f orbitals strains the crystal by up to 0.5% and shifts atoms by up to 0.09 Å, which is averaged out in the structure that is given.", "The crystal comes out as a metal with its U, which suits insulators: a U favours moments, and an order of charges or orbitals that would open a gap can be missed.", "Spin–orbit coupling takes the ground state's density of states at the Fermi level from 0.09 to 0.07 per eV per atom."]}, "run_times": {"this_property": ["r²SCAN single point (12 atoms, 96 k-points, spin-polarised, light settings): 36 s on 16 vCPUs (Intel Xeon).", "r²SCAN single point with exchange couplings (12 atoms, 624 k-points, spin-polarised): 63 min on 32 vCPUs (AMD EPYC).", "UppASD, classical Heisenberg Monte Carlo temperature scan with the model's ground state and spin waves (4 spins and 612 couplings per cell, supercells of some thousands of spins): 18 s on 16 vCPUs (AMD EPYC).", "Together these used 34 vCPU-hours."]}}